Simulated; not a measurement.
{"step": "Mo((CH3)3CN)2(NH)* → Mo((CH3)3CN)2N* + H*", "face": "β-Mo₂N(001)", "about": "Part of a network of reactions for the thermal atomic layer deposition of Mo2N on itself. The slab was cut from the crystal at rev-vdW-DF2's lattice (a = 4.244, c = 7.987 Å), and is 10.3 Å thick, with its lowest 67% of atoms held and Mo and N outermost. In rev-vdW-DF2 it had the lowest surface energy of 12 endings with the film's own formula, of 8 low-index faces that aren't polar, each in its smallest cell. In rev-vdW-DF2's tests of this slab with Cl, CO and an adatom, a finer k-mesh than the energies' moved an energy of adsorption by up to 0.03 eV (1.3%), a wider cell (where the site was the same) by 0.01 eV (0.4%), and more held layers by 0.01 eV (0.6%), where the percentages are of those energies' mean size. In rev-vdW-DF2 3.5% of the bulk crystal's phonon modes are imaginary, down to 125i cm⁻¹, so it may distort, though this slab didn't. By that functional's static energies this ending would take up more N wherever the film is stable, so a lone fragment here binds to a face that would probably be partly covered. Vibrations are taken on a rigid slab, so by the reduced mass the stretch of a bond to one of its N, other than H's, can be a quarter or more too low. The film is taken to be this form of the crystal, though it may grow in another, or be amorphous.", "method": "Plane-wave PAW DFT in our DFT code. rev-vdW-DF2 made the structures and vibrations, from starts that learned potentials proposed, and r²SCAN+rVV10, optB88-vdW and RPBE are single points on those structures. optB88-vdW is close kin to rev-vdW-DF2, so their agreement shows little, and RPBE has no dispersion, so it binds large fragments too weakly. A star marks what is adsorbed. Each fragment is alone in its cell on a clean face, where a film that grows is crowded and rough. Energies are electronic, with no zero-point energy unless they say so. The slab is Mo108N54, with its lowest 108 atoms held, in a cell of 1.62 nm² by 27.5 Å, with a dipole correction. Its k-mesh is 2×2 shifted for structures and 2×2 shifted for energies, which are extrapolated from a Gaussian smearing of 0.2 eV. Each energy had a search for lower electronic states. rev-vdW-DF2's also tested for a magnet, and the other methods have spin only where it found one. Wavenumbers are with the slab held still, so by the reduced mass the stretch of a bond to one of its atoms is too low, by up to about half where that atom is much the lighter. Reactants and products are each at their lowest found, and apart, from runs that aren't among those timed here. Atoms count as bonded within 1.22 times the sum of their covalent radii plus 0.1 Å, and hollows of different stacking aren't told apart.", "search": "The learned potential PET-MAD began 18 scans and 40 guesses with the bonds half made, and refined the lowest, which it also tried at 24 other places. Another learned potential climbed from 32 copies of the lowest tops. DFT tried 4 of the lowest paths, and a lower one may exist. Moves between sites and conformers are taken to be faster than the step. One calculator jumped between all these structures, which is the likely cause of any warning on its trajectory's energy.", "known_errors": ["Against 15 barriers of small molecules on Ru, Rh, Ir and NiAl, derived from measurements (three are those of functionals that match molecular beams, one of them RPBE), the mean absolute error was 0.41 eV (46% of the mean size) in rev-vdW-DF2, 0.50 (55%) in r²SCAN+rVV10, 0.35 (39%) in optB88-vdW and 0.16 (18%) in RPBE. On average rev-vdW-DF2 put the 7 from the gas 0.56 eV (77%) too low, the 5 splittings on the surface 0.29 eV (31%) too low and the 3 recombinations 0.28 eV (22%) too high. In rev-vdW-DF2, 29 differences between them of over 0.2 eV (0.87 on average) were 58% off, and 86% had the right sign. So rev-vdW-DF2 missed our pass mark (0.2 eV and 25%, with differences under 50% off and 85% right in sign). RPBE met it. Trends between faces are barely tested. No measured case had a halogen, a precursor or a large ligand, or was on Mo or a silicide.", "In all 26 whole reactions that were checked against tabulated enthalpies (of metal halides, carbonyls and RuO₄), all four methods put the way from the gaseous precursor to the film too far uphill, by a mean 1.6 to 1.9 eV a molecule (47% to 57% of the mean size). Their spread doesn't show this error, and how it's shared among the steps is unknown.", "A random 162 steps were searched again on PET-MAD alone, about three times as hard and from another seed. In rev-vdW-DF2 its top was over 0.1 eV lower (about 14% of a typical barrier) in 24, and that much higher in 11. Only 10 of the lower ones were converged saddles that lead to the products, and those were at most 0.5 eV lower.", "As a test of the program alone, VASP made r²SCAN+rVV10 single points on the same structures for 1099 steps of smaller fragments without spin. Its barriers differed from our DFT code's by a mean 0.004 eV (0.6% of their mean size), and by at most 0.03."], "outcome": "The top is a saddle that was converged on DFT's forces, with a negative curvature along its mode. DFT relaxations from its two sides gave the structures before and after it. Those could stop at 0.05 eV/Å, so either may be a shelf and no true minimum.", "top_above_the_reactants_eV": {"rev-vdW-DF2": 1.15, "r²SCAN+rVV10": 1.22, "optB88-vdW": 1.21, "RPBE": 1.2, "range": "0.07 eV, 6% of their mean size (0.07 eV without RPBE)"}, "reaction_energy_eV": {"rev-vdW-DF2": 0.22, "r²SCAN+rVV10": 0.24, "optB88-vdW": 0.27, "RPBE": 0.28, "range": "0.06 eV, 24% of their mean size (0.05 eV without RPBE)", "signs": "agree"}, "rates": {"about": "By transition-state theory, at kT/h over the highest in free energy of the top and the two sides, with no tunnelling, diffusion or count of equivalent paths. Where two fragments meet, a constant is per site, and is to be multiplied by both coverages. The adsorbate's atoms vibrate harmonically on a rigid slab, with imaginary modes and those under 50 cm⁻¹ raised to that, which understates the entropy of what is loosely bound.", "°C": [200, 300, 400], "forward": {"rev-vdW-DF2_zero_point_change_to_the_top_eV": -0.2, "rev-vdW-DF2_prefactor_over_the_top_at_300_°C_per_s": "6.8e+12", "log10_rate_constant_per_s": {"rev-vdW-DF2": [2.6, 4.5, 5.8], "r²SCAN+rVV10": [1.8, 3.8, 5.2], "optB88-vdW": [2.0, 4.0, 5.3], "RPBE": [2.0, 4.0, 5.4], "range": [0.8, 0.7, 0.6], "range_without_RPBE": [0.8, 0.7, 0.6]}}, "backward": {"rev-vdW-DF2_zero_point_change_to_the_top_eV": -0.02, "rev-vdW-DF2_prefactor_over_the_top_at_300_°C_per_s": "7.9e+12", "log10_rate_constant_per_s": {"rev-vdW-DF2": [3.2, 4.9, 6.1], "r²SCAN+rVV10": [2.7, 4.5, 5.8], "optB88-vdW": [3.1, 4.8, 6.1], "RPBE": [3.3, 5.0, 6.2], "range": [0.6, 0.5, 0.4], "range_without_RPBE": [0.5, 0.4, 0.3]}}}, "in_rev-vdW-DF2": {"apart": {"Mo((CH3)3CN)2(NH)*": "Mo to 4 Mo and 1 N; N to 1 Mo (×2); N to 2 Mo", "Mo((CH3)3CN)2N*": "Mo to 4 Mo and 1 N; N to 1 Mo (×2); N to 2 Mo", "H*": "H to 4 Mo"}, "along_the_path": {"before": {"eV_against_the_top_on_the_structures_mesh": -1.16, "parting_N30–H31_Å": 1.03, "bonded": "Mo to 4 Mo and 1 N; N to 1 Mo (×2); N to 2 Mo"}, "top": {"eV_against_the_top_on_the_structures_mesh": 0.0, "parting_N30–H31_Å": 1.43, "bonded": "Mo to 4 Mo and 1 N; N to 1 Mo (×2); N to 2 Mo; H to 2 Mo"}, "after": {"eV_against_the_top_on_the_structures_mesh": -0.66, "parting_N30–H31_Å": 2.43, "bonded": "Mo to 4 Mo and 1 N; N to 1 Mo (×2); N to 2 Mo; H to 2 Mo"}}, "at_the_top": {"bonds_to_the_slab_Å": {"Mo1–N(s)": [2.0], "Mo1–Mo(s)": [2.61, 2.65, 2.99, 2.99], "N15–Mo(s)": [1.99], "N29–Mo(s)": [1.99], "N30–Mo(s)": [2.09, 2.22], "H31–Mo(s)": [1.98, 2.14]}, "own_bonds_Å": {"C2–C6": 1.54, "C6–C7": 1.54, "C6–C11": 1.54, "Mo1–N15": 1.96, "C6–N15": 1.46, "C16–C20": 1.54, "C20–C21": 1.54, "C20–C25": 1.54, "Mo1–N29": 1.97, "C20–N29": 1.46, "Mo1–N30": 2.0}, "bader_charge_e": -1.32, "bader_charges_e": {"Mo1": 1.54, "C2": 0.02, "C6": 0.38, "C7": 0.01, "C11": -0.03, "N15": -1.14, "C16": 0.01, "C20": 0.38, "C21": 0.02, "C25": -0.0, "N29": -1.16, "N30": -1.2}, "work_function_eV": {"clean": 4.16, "with_it": 3.47}, "d_band_centre_of_the_bonded_atoms_when_clean_eV": -0.32, "largest_move_of_a_slab_atom_Å": 0.42, "wavenumbers_cm-1": "1259i 55 63 70 80 84 103 144 152 170 197 213 221 224 234 258 265 270 274 283 301 345 350 355 365 378 386 392 486 500 513 516 559 611 635 642 773 775 875 877 895 897 924 926 961 976 982 995 1007 1009 1011 1156 1164 1188 1191 1193 1194 1294 1297 1333 1336 1356 1360 1395 1396 1423 1424 1425 1430 1436 1441 1444 1446 1458 1489 2731 2757 2923 2926 2929 2931 2933 2947 2985 2988 2992 2992 2993 2998 3005 3006 3008 3009", "structure_Å": "Mo1 0.00 0.00 1.57; C2 -0.21 -3.58 3.43; H3 0.10 -4.20 4.29; H4 -1.07 -2.97 3.73; H5 -0.53 -4.26 2.62; C6 0.94 -2.68 2.95; C7 1.37 -1.72 4.07; H8 0.52 -1.09 4.38; H9 2.19 -1.07 3.72; H10 1.72 -2.28 4.95; C11 2.14 -3.54 2.54; H12 1.81 -4.39 1.87; H13 2.92 -2.92 2.07; H14 2.60 -4.05 3.40; N15 0.46 -1.89 1.82; C16 -1.72 1.37 4.17; H17 -1.12 0.50 4.49; H18 -2.28 1.73 5.05; H19 -1.03 2.17 3.84; C20 -2.67 0.97 3.03; C21 -3.59 -0.18 3.48; H22 -4.20 0.12 4.34; H23 -2.98 -1.06 3.76; H24 -4.25 -0.48 2.66; C25 -3.51 2.19 2.63; H26 -2.87 2.99 2.23; H27 -4.29 1.89 1.89; H28 -4.08 2.59 3.49; N29 -1.88 0.51 1.89; N30 1.46 1.35 1.37; H31 1.82 2.67 0.97; Mo(s) 0.35 2.30 -0.31; Mo(s) 0.21 -2.01 -0.15; N(s) 0.18 0.15 -0.42; Mo(s) -2.02 0.24 -0.07; Mo(s) 2.41 0.31 -0.17; Mo(s) 2.28 4.38 -0.24"}}, "notes": ["Whatever has over nine atoms other than H is in a wider cell than the rest. Each energy is taken against its own cell's clean slab."], "doubts": ["Some of these results are doubtful; see the notes after them."], "notes_on_the_results": {"doubts": ["Mo((CH3)3CN)2N* had the program's warning on its electronic state: density in vacuum.", "The top had the program's warning on its electronic state: density in vacuum."]}, "run_times": ["a search for a fragment's poses with the learned potential PET-MAD (193 atoms): 1,747 s on 16 vCPUs (Intel Xeon).", "a search for a step's saddles with the learned potential PET-MAD (193 atoms): 2,711 s on 16 vCPUs (Intel Xeon).", "rev-vdW-DF2 search for a saddle and its ends in our DFT code, with the learned potential PET-MAD choosing the steps, 2 runs (193 atoms): 2,202 to 7,891 s each on 16 vCPUs (AMD EPYC, Intel Xeon).", "rev-vdW-DF2 relaxation of a slab in our DFT code (162 atoms): 446 s on 16 vCPUs (Intel Xeon).", "rev-vdW-DF2 single point on a slab in our DFT code, with a search for lower electronic states, 3 runs (162 to 193 atoms): 73 to 1,074 s each on 16 vCPUs (AMD EPYC, Intel Xeon).", "r²SCAN+rVV10 single point on a slab in our DFT code, with a search for lower electronic states, 2 runs (162 to 193 atoms): 229 to 523 s each on 16 vCPUs (AMD EPYC, Intel Xeon).", "optB88-vdW single point on a slab in our DFT code, with a search for lower electronic states, 2 runs (162 to 193 atoms): 83 to 88 s each on 16 vCPUs (AMD EPYC, Intel Xeon).", "RPBE single point on a slab in our DFT code, with a search for lower electronic states, 2 runs (162 to 193 atoms): 68 to 81 s each on 16 vCPUs (AMD EPYC).", "searches for saddles and their ends with a learned potential, and not DFT (193 atoms): 27 s on one shared H100.", "rev-vdW-DF2 force constants of an adsorbate by finite differences in our DFT code, 6 runs (193 atoms): 1,378 to 7,707 s each on 16 vCPUs (Intel Xeon)."]}